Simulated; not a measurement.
{"formula": "Ni9Sn2Ge", "space_group": "P4/mmm", "property": "magnetic ground state among collinear orders", "method": {"name": "r²SCAN", "program": "dft", "known_error": "On metals of V to Ni other than oxides and halides in our tests, it told rightly whether a magnet has a net moment or is an antiferromagnet in 82 of 96, made strong magnets' net moments 14% too large on average, and gave moments to 13 of 22 that have no magnetic order. Its competing phases and elements may have used any of our builds. Put on one zero, their energies agreed within 0.13 meV per atom in nine of ten, but about one magnetic run in fifty ended in another state."}, "notes": ["The moments are spins alone, and a site's is that within a sphere whose radius is about 0.4 of its atom's shortest bond.", "A label such as Ni1 counts that element's sites, in the structure's order.", "The values with spin–orbit coupling rest on a further run, with no atom moved and the spins started along c. All the others leave it out.", "Moments that are too large can reverse the polarisation's sign, as they do in iron.", "In our tests r²SCAN made most magnetic metals' net moments too large, a few by over half. A weak moment can be several times too large, and even a large one may not be real."], "caution": "Some of these results are doubtful; see the notes after them.", "structure": {"cell": {"a": 3.646, "c": 10.867}, "sites": [["Ni", "1a", 0, 0, 0], ["Ni", "2e", 0, 0.5, 0.5], ["Ni", "2g", 0, 0, 0.328], ["Ni", "4i", 0, 0.5, 0.1549], ["Sn", "2h", 0.5, 0.5, 0.3286], ["Ge", "1c", 0.5, 0.5, 0]], "relaxed_in": "r²SCAN", "starting_structure": "a calculated one from the Alexandria database"}, "values": {"magnetic_order": "ferromagnetic", "kind_of_order_is_decided_in_this_method": false, "net_moment_μB_per_formula_unit": 0.43, "magnetisation_T": 0.034, "site_moments_μB": {"Ni1": 0.16, "Ni3": 0.03, "Ni4": 0.06}, "spin_polarisation_at_fermi_level_percent": -54, "with_spin_orbit": {"sizes_of_spin_moments_μB": {"Ni": {"from": 0.02, "to": 0.19}}, "net_spin_moment_μB_per_formula_unit": 0.5}, "without_it_on_the_same_k_points": {"sizes_of_spin_moments_μB": {"Ni": {"from": 0.02, "to": 0.19}}, "net_spin_moment_μB_per_formula_unit": 0.51}, "list_of_orders": [{"order": "parallel spins", "energy_meV_per_magnetic_atom": 0}, {"order": "spins opposed in all of the Ni1–Ni1 pairs at 10.87 Å", "energy_meV_per_magnetic_atom": 1.1}, {"order": "no moments", "energy_meV_per_magnetic_atom": 4.3}]}, "ground_state": {"method": "r²SCAN", "program": "dft", "energy_above_hull_meV_per_atom": 9}, "notes_on_the_results": {"notes": ["By their coarse meshes of k-points, the list's energies can be several meV off.", "The polarisation is averaged over about 0.1 eV, and is negative since it favours the minority spin.", "The magnetic order is undecided, since the lowest states are too close to rank with confidence. One of them has opposed spins and no net moment, and the values are for another. DFT often gives a metal weak moments that the real one lacks, so this one's may not be real.", "No state is clearly lower than this one, of those found from eight collinear starts. The list's distances and energies, per magnetic atom, are from rougher runs with fewer k-points, on the structure relaxed from parallel spins. With the full k-points, and relaxed only where that promised a gain, the best other state lies 0.3 meV per magnetic atom higher. One rougher run, whose opposed spins are slight within the atomic spheres, ended 2.4 meV per magnetic atom above parallel spins, and isn't counted among the other states. The atoms that count as magnetic here are 1/9 of the Ni."]}}